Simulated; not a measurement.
{"formula": "Sc3AlN", "space_group": "Pm-3m", "property": "optical response and colour of a metal", "method": {"name": "r²SCAN", "program": "dft", "known_error": "In our tests on 21 metals, its reflectance near 633 nm missed the measured one by 4 percentage points in the median, but by 19 to 28 in copper, TiN and AuAl₂, and in an earlier test by 38 in VN."}, "notes": ["The spectrum is that of independent particles, without local fields or spin–orbit coupling. The free electrons' damping isn't calculated, but taken as 0.1 eV. The transitions between bands are smeared by 0.1 eV, and their lifetimes, which would smooth peaks and dips, are left out.", "A reflectance is a flat surface's at normal incidence, and the colour is that of its mirror reflection in daylight. They and ε are means over polarisations. The film is free-standing and has that mean ε, and the sunlight is AM1.5G. The sphere is far smaller than the wavelength, and a value for a range is a mean over photon energy. The dip is the lowest clear local minimum from 390 to 750 nm, and its place is only rough.", "The lowest plasmon is taken as the first energy at which ε₁ rises through zero with an ε₂ under 2, or under 5 if that zero is sharp. The strongest peak of energy loss can lie far higher."], "structure": {"cell": {"a": 4.404}, "sites": [["Sc", "3c", 0, 0.5, 0.5], ["Al", "1a", 0, 0, 0], ["N", "1b", 0.5, 0.5, 0.5]], "relaxed_in": "r²SCAN", "starting_structure": "a calculated one, made by putting other elements into a structure from the Materials Project or the Crystallography Open Database and relaxing it with the learned potential PET-OMat"}, "values": {"unscreened_plasma_energy_of_free_electrons_eV": 3.1, "lowest_plasmon_eV": 0.7, "interband_onset_eV": 1.02, "width_of_clear_window_above_plasmon_eV": 0.33, "reflectance_percent": {"450 nm": 57, "550 nm": 50, "633 nm": 53, "650 nm": 53}, "permittivity_at_633_nm": {"ε1": 12, "ε2": 26}, "dip_in_reflectance": {"wavelength_nm": 570, "reflectance_percent": 48}, "interband_ε2": {"0.5 eV": 0.0, "0.75 eV": 0.0, "1 eV": 0.57, "1.25 eV": 9.5, "1.5 eV": 16, "2 eV": 24, "3 eV": 12, "5 eV": 5.8}, "colour_CIELAB": {"L*": 77, "a*": 0, "b*": -4, "C*": 4}, "sunlight_absorbed_by_an_opaque_piece_percent": 53, "daylight_through_a_10_nm_film_percent": 19, "absorption_of_a_small_sphere_in_water_um2_per_um3": {"400 to 700 nm": 13, "700 to 1350 nm": 2.4}, "mean_interband_ε2_from_800_to_2500_nm": 5.0}, "ground_state": {"method": "r²SCAN", "program": "dft", "energy_above_hull_meV_per_atom": 0, "magnetic_order": "none"}, "notes_on_the_results": {"notes": ["With the transitions between bands, the lowest plasmon lies at 0.70 eV, where the mean ε₁ rises through zero and ε₂, with the free electrons' part, is 2.8. With such a loss a zero counts only if its width is under a fifth of its energy, and this one's width is 0.09 eV, which depends on the assumed damping.", "Up to 8 eV, the mean ε₂ of the transitions between bands has local peaks of 26 at 2.0 eV, 26 at 2.4 eV, 12 at 3.8 eV and 8.5 at 6.0 eV. It first reaches 1 at 1.02 eV. It stays under 1 from the plasmon up to 1.02 eV, which is a clear window of 0.33 eV.", "Between 0.5 and 5 eV, a small sphere of it in water absorbs with its most prominent peak at 0.65 eV, where its cross-section for each volume is 20 μm² per μm³ and ε is −3.1 + 3.4i. By 5 eV that cross-section has risen further, to 62. The sphere's plasmon needs ε₁ near −3.5 and a small ε₂."]}, "run_times": {"this_property": ["r²SCAN single point with independent-particle optics (5 atoms, 686 k-points, 41 empty bands): 63 s on 4 vCPUs (AMD EPYC)."]}}